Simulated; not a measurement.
{"formula": "Li2SnSe3", "space_group": "Cc", "property": "surface energy and band edges", "of": {"face": "(1 0 0)", "terminations": ["Li, with Se at 0.46 Å beneath it as cut", "Se, with Li at 0.54 Å beneath it as cut"]}, "method": {"name": "r²SCAN+rVV10 on a slab", "program": "dft"}, "notes": ["The cut breaks 10.6 Li–Se (2.51 to 2.63 Å) bonds per nm², for the two new faces together.", "The slab's two sides differ, so its energy and stress are their means, and any pair of numbers is in the order of the terminations.", "The slab is bare and stoichiometric. A learned potential (PET-OMat) chose its cut.", "The values leave out spin–orbit coupling.", "The remaining notes are on the crystal's structure and ground state.", "The gap in r²SCAN+rVV10 is typically 20 to 30% too narrow, by our tests."], "caution": "Some of these results are doubtful; see the notes after them.", "structure": {"cell": {"a": 12.522, "b": 7.21, "c": 7.826, "beta": 120.98}, "sites": [["Li", "4a", 0, 0.0658, 0], ["Li", "4a", 0.1739, 0.4123, 0.5264], ["Sn", "4a", 0.3172, 0.0852, -0.0068], ["Se", "4a", 0.1235, 0.0972, 0.3746], ["Se", "4a", 0.2921, 0.4174, 0.897], ["Se", "4a", 0.4575, 0.0797, 0.3828]], "relaxed_in": "r²SCAN+rVV10", "starting_structure": "a measured one from the Crystallography Open Database", "slab": {"atoms": 36, "thickness_A": 16.1, "surface_cell": {"a": 7.21, "b": 7.83, "gamma": 90.0}}}, "values": {"mean_surface_energy_J_per_m2": null, "ionisation_energy_eV": null, "electron_affinity_eV": null}, "ground_state": {"method": "r²SCAN+rVV10", "program": "dft", "energy_above_hull_meV_per_atom": 0, "magnetic_order": "none"}, "notes_on_the_results": {"notes": ["As cut, the slab has an electric field inside, from a polar cut or from charge that passes between its sides, and it wasn't relaxed. Another termination of this face needn't have one. Such a field tilts a slab's levels, and makes its energy depend on its thickness. So its figures are unreliable, and none is given as a value."], "on_the_method": {"known_error": "None applies, since it gives no value."}}, "run_times": {"this_property": ["The learned potential PET-OMat, first guess at the structure, which DFT may not use (12 atoms): 10 s on 4 vCPUs (Intel Xeon).", "The learned potential PET-OMat, screening and relaxations of candidate slabs, 6 runs (at most 128 atoms): from 67 s (1 face) to 5.7 min (14 faces) on 16 vCPUs (AMD EPYC), summing to 12 min.", "r²SCAN+rVV10 single point, 37 runs: from 9 s (24 atoms, 24 k-points) to 4.2 min (72 atoms, 35 k-points, cell with vacuum) on 16 vCPUs, summing to 45 min.", "r²SCAN+rVV10 single point, 9 runs: from 17 s (12 atoms, 45 k-points) to 45 s (24 atoms, 30 k-points) on 4 vCPUs, summing to 3.5 min.", "r²SCAN+rVV10 relaxation in a fixed cell, 4 runs (9 k-points, cell with vacuum): from 26 s (24 atoms, 6 steps) to 61 s (36 atoms, 10 steps) on 16 vCPUs (AMD EPYC), summing to 2.5 min.", "r²SCAN+rVV10 single point with band energies, 2 runs (36 atoms, 9 k-points, bands at 20 k-points, cell with vacuum): 42 to 43 s each on 16 vCPUs (AMD EPYC).", "r²SCAN+rVV10 single point with band energies, 2 runs (12 atoms, bands at 1 k-point): 13 s (3×3×3 k-mesh) and 15 s (36 k-points) on 4 vCPUs (AMD EPYC).", "HSE06 single point, 3 runs: from 23 s (12 atoms, 36 k-points) to 36 s (24 atoms, 4 k-points, cell with vacuum) on 16 vCPUs (AMD EPYC), summing to 89 s.", "Together these used 17 vCPU-hours.", "These runs were for 13 cuts of its faces together."]}}